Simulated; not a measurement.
{"formula": "Ba2YCu3O7", "space_group": "Pmmm", "property": "electric field gradients and quadrupole couplings", "method": {"name": "r²SCAN", "program": "dft", "known_error": "In our tests on 74 crystals, none a known magnet or with a U, 83 quadrupole couplings lay typically 10% from the measured ones, but small ones can be far off, and in four salts with nearly degenerate d orbitals Fe's Mössbauer splittings were mostly 1.6 to 3 times too large."}, "notes": ["The gradients are for atoms at rest. Vzz is the tensor's principal value of largest size. A coupling is the size of eQVzz/h, for the isotope's tabulated quadrupole moment Q (Stone, IAEA, INDC(NDS)-0833, 2021). A site's number counts its element's sites in the structure's order.", "The gradients are those of the magnetic state, whose order, uneven filling of the orbitals or slight distortion can give a site a gradient or an asymmetry that the structure's symmetry forbids. Where it makes a site's atoms differ, the largest is given. An NQR line leaves out the hyperfine field of that order, which would split it.", "The remaining notes are on the crystal's structure and ground state.", "Without a U, r²SCAN can turn an insulating oxide or halide with moments into a metal.", "r²SCAN can give a metal moments that are too large, or that the real one lacks, and can choose the wrong order."], "caution": "Some of these results are doubtful; see the notes after them.", "values": {"sites": {"Ba": {"Vzz_1e21_V_per_m2": 10.5, "asymmetry": 0.97, "isotope": "137Ba", "quadrupole_coupling_size_MHz": 59.9, "highest_NQR_line_MHz": 34.3}, "Y": {"Vzz_1e21_V_per_m2": -2.08, "asymmetry": 0.83}, "Cu1": {"Vzz_1e21_V_per_m2": 6.78, "asymmetry": 0.65, "Vzz_axis": "along b (towards a neighbouring O)", "isotope": "63Cu", "quadrupole_coupling_size_MHz": 36.1, "highest_NQR_line_MHz": 19.3}, "Cu2": {"Vzz_1e21_V_per_m2": -8.14, "asymmetry": 0.02, "Vzz_axis": "along c", "isotope": "63Cu", "quadrupole_coupling_size_MHz": 43.3, "highest_NQR_line_MHz": 21.7}, "O1": {"Vzz_1e21_V_per_m2": 18.8, "asymmetry": 0.42, "isotope": "17O", "quadrupole_coupling_size_MHz": 11.6, "highest_NQR_line_MHz": 3.37}, "O2": {"Vzz_1e21_V_per_m2": 11.8, "asymmetry": 0.23, "isotope": "17O", "quadrupole_coupling_size_MHz": 7.32, "highest_NQR_line_MHz": 2.17}, "O3": {"Vzz_1e21_V_per_m2": 12.0, "asymmetry": 0.21, "isotope": "17O", "quadrupole_coupling_size_MHz": 7.41, "highest_NQR_line_MHz": 2.2}, "O4": {"Vzz_1e21_V_per_m2": 12.8, "asymmetry": 0.29, "isotope": "17O", "quadrupole_coupling_size_MHz": 7.93, "highest_NQR_line_MHz": 2.34}}}, "structure": {"cell": {"a": 3.819, "b": 3.868, "c": 11.639}, "sites": [["Ba", "2q", 0, 0, 0.318], ["Y", "1a", 0, 0, 0], ["Cu", "1h", 0.5, 0.5, 0.5], ["Cu", "2t", 0.5, 0.5, 0.1455], ["O", "1d", 0.5, 0, 0.5], ["O", "2r", 0, 0.5, 0.1221], ["O", "2s", 0.5, 0, 0.1224], ["O", "2t", 0.5, 0.5, 0.3411]], "relaxed_in": "r²SCAN", "starting_structure": "a measured one from the Crystallography Open Database"}, "ground_state": {"method": "r²SCAN", "program": "dft", "energy_above_hull_meV_per_atom": 9, "magnetic_order": "antiferromagnetic"}, "notes_on_the_results": {"notes": ["By Löwdin's projections, Cu1's d orbitals hold 9.26 electrons, and dxy + dx²−y² − (dxz + dyz)/2 − dz² is +0.23, with z along the axis of Vzz; Cu2's d orbitals hold 9.31 electrons, and dxy + dx²−y² − (dxz + dyz)/2 − dz² is −0.46, with z along the axis of Vzz. These counts move charge from anions to cations, so they compare only between sites with like neighbours, and to about 0.03 electron. A positive imbalance makes Vzz more positive, but uneven p orbitals, which aren't counted, often outweigh it.", "At Ba, Y, O1, O2, O3 and O4, a coarser mesh of k-points may change the gradient by up to a quarter, or by 0.04 × 10²¹ V/m² where it is small.", "Where the asymmetry is near 1, Vzz's sign and axis say little."]}, "run_times": {"this_property": ["r²SCAN single point with electric field gradients, 2 runs (26 atoms, spin-polarised): 30 s (144 k-points) and 60 s (384 k-points) on 16 vCPUs (AMD EPYC).", "r²SCAN single point (26 atoms, 243 k-points, spin-polarised): 42 s on 16 vCPUs (AMD EPYC).", "Together these used 35 vCPU-minutes."]}}